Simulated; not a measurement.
{"material": "amorphous SiO₂/largely crystalline HfO₂ with an oxide layer of 75% Nb and 25% Lu", "family": "dipole layers between amorphous silica and largely crystalline hafnia", "design": {"dopant": "Lu", "codopant": "Nb", "share": 75}, "added_cations_1e14_per_cm2": {"Lu": 1.81, "Nb": 5.44}, "method": "Learned potentials made this structure. NEP89 quenched the two films, and PET-MAD relaxed them, and then, with every mass set to 25 u, melted the middle of the stack at 5000 K, held it at 3200 K for 4.5 ps, cooled it to 1400 K in 9 ps and then to 100 K, and relaxed it. r²SCAN at 500 eV (PAW, Γ point, dipole correction) then relaxed it for up to 12 steps, towards 0.12 eV/Å. Atoms tagged 0 stayed where the potentials put them, and those tagged 2 moved as one body. The undoped stacks' and crystalline oxides' values were calculated beforehand in the DFT code, with the same PAW files. A threshold shift is the vacuum step of a blank, which is the same stack with a layer of HfO₂, less this stack's.", "check_against_measurements": "This method missed its check: for six elements, differences between mean shifts were 0.32 V off, where 0.25 was allowed and predicting no change gives 0.44. That supports a large change's direction, and not its size. The other quantities are unchecked. No measured shift was compared for Lu. No measured shift was compared for Nb.", "limits": "There is no silicon channel, gate metal or fixed charge, and the layer was put at the interface by hand. The potentials have no explicit long-range electrostatics. PET-MAD's energies favour large dipoles more than r²SCAN's do, so it probably exaggerates differences between layers. The slab's free faces can set its gap. The melt's height is fixed by an assumed volume for each oxide, which the added thickness mostly repeats.", "note": "This is one small glass. Its step scatters from glass to glass by 0.6 to 1.2 V, depending on the layer, so only the mean of many is a prediction. A state's shares are as the DFT code divides it among the atoms, and another division would give other shares.", "zero_of_the_shifts": "The blank only adds HfO₂ to HfO₂, which should shift nothing, yet its vacuum step lies 0.26 ± 0.05 V from that of the stack with no layer, for an unknown cause. So the zero of these shifts is unsure by about that much, and those from the blank were mostly more negative than the measured ones. This layer's mean shift is negative from the blank and positive from the stack with no layer, so the calculation doesn't show which way it moves a threshold.", "threshold_shift_of_all_cells_V": {"mean": -0.07, "standard_error": 0.066, "cells": 128, "mean_from_the_stack_with_no_layer": 0.194}, "r2SCAN": {"vacuum_step_hafnia_less_silica_eV": -1.437, "slab_gap_eV": 3.55, "highest_filled_state_shares": {"Si": 0.02, "O": 0.87, "Hf": 0.01, "Nb": 0.01, "Lu": 0.1}, "lowest_empty_state_shares": {"Si": 0.02, "O": 0.32, "Hf": 0.01, "Nb": 0.65, "Lu": 0.0}, "threshold_shift_V": 0.17, "largest_force_left_eV_per_angstrom": 0.087, "dopants": {"Lu": {"effective_coordination_number": 5.0, "oxygen_bond_angstrom": 2.187, "share_of_its_oxygens_on_Si": 0.17, "share_of_its_oxygens_on_Hf": 0.58}, "Nb": {"effective_coordination_number": 4.57, "oxygen_bond_angstrom": 1.918, "share_of_its_oxygens_on_Si": 0.29, "share_of_its_oxygens_on_Hf": 0.46}}, "Si_O_Si_bridges": 43, "oxygens_on_one_Si": 10, "O_O_bonds": 0}, "structure_from_the_learned_potentials": {"cell_angstrom": [10.5, 10.5, 30.0], "elements": "Si O Si O O O O O O Si O O Si O O O Si O O O Si O O O Si O O O O O Si O Si Si Si Si Si Si O O O O O Si Si O O O Si O O Si O Si Si O O Si O Si O O O O Si O O O O O Si O O O O Hf O O O O Hf O O Hf O Hf Hf O O O O O Hf O Hf O Hf O Hf Hf Hf O Hf O Hf O Hf O Hf O O Hf O O Hf O Hf O O O O O O Hf Hf Hf Hf O O O O Hf O O O O O O O O O Hf O O O O O O Nb O O O O O Lu O Nb O O O Nb Nb Nb O Lu O O O Nb O", "tags": "11010110011110111000000011111010111100011100100100101001100110111001000112222112122212121111211211121212221122211211221112111221122222221111221211111111111111111111111111", "positions_angstrom": [[7.574, 3.054, 12.116], [8.98, 2.736, 12.869], [9.562, 9.841, 6.664], [10.092, 9.075, 12.203], [8.583, 8.67, 6.055], [7.446, 4.699, 11.924], [0.258, 0.486, 10.517], [3.155, 3.699, 8.219], [9.185, 4.072, 5.959], [4.958, 5.043, 10.822], [4.163, 8.582, 10.182], [2.862, 0.423, 9.962], [7.979, 8.077, 9.788], [2.905, 9.26, 7.951], [5.62, 6.514, 11.106], [6.288, 2.653, 13.033], [2.861, 9.337, 9.58], [1.441, 1.63, 7.654], [7.373, 2.01, 6.138], [2.531, 6.176, 7.668], [7.741, 3.559, 6.59], [5.068, 5.57, 7.948], [2.299, 7.861, 5.728], [6.284, 1.317, 8.41], [2.203, 2.084, 13.611], [1.478, 2.743, 9.973], [9.343, 8.927, 9.727], [5.65, 3.835, 9.89], [5.124, 7.157, 14.656], [8.574, 0.166, 7.68], [9.501, 8.219, 13.458], [7.752, 3.458, 8.245], [5.382, 8.146, 11.173], [6.73, 2.714, 9.293], [4.945, 3.49, 13.444], [4.761, 8.722, 14.225], [7.122, 0.737, 7.153], [2.515, 6.272, 6.051], [0.587, 4.054, 7.674], [3.746, 0.942, 16.964], [5.135, 8.753, 12.641], [3.571, 5.474, 10.077], [2.121, 0.061, 5.75], [1.067, 1.28, 6.085], [8.423, 6.008, 11.887], [4.037, 5.784, 5.574], [10.129, 0.573, 5.751], [1.479, 8.712, 10.228], [3.575, 5.255, 8.503], [0.416, 9.106, 7.175], [5.976, 2.243, 16.204], [7.108, 8.424, 6.754], [9.843, 5.324, 12.43], [5.492, 5.781, 6.388], [1.964, 9.177, 6.625], [6.813, 8.748, 10.686], [3.212, 9.008, 14.456], [1.657, 3.068, 8.39], [7.347, 8.009, 8.314], [1.662, 1.277, 10.655], [8.415, 6.61, 10.387], [6.373, 9.893, 6.595], [4.482, 4.39, 12.202], [2.055, 1.343, 12.209], [0.054, 9.388, 10.687], [0.985, 2.749, 5.376], [1.237, 5.369, 5.503], [7.514, 2.307, 10.668], [6.233, 7.219, 6.122], [6.572, 4.59, 6.062], [0.334, 4.105, 6.073], [8.262, 7.261, 12.923], [4.13, 7.408, 17.139], [2.378, 8.124, 22.803], [0.615, 3.191, 24.618], [4.127, 7.01, 23.09], [5.872, 5.604, 22.604], [2.157, 1.269, 18.88], [0.351, 4.686, 18.481], [7.631, 0.384, 24.555], [5.766, 0.127, 20.416], [4.123, 3.195, 24.617], [0.621, 0.382, 24.561], [4.12, 1.76, 23.092], [0.789, 7.13, 17.134], [0.627, 7.008, 23.097], [9.462, 5.514, 20.51], [7.618, 3.193, 24.614], [0.438, 4.182, 20.894], [5.964, 6.905, 19.112], [9.341, 6.916, 19.066], [2.415, 9.159, 18.824], [9.369, 4.343, 24.192], [5.868, 5.205, 16.949], [6.041, 5.5, 20.522], [2.365, 0.347, 22.607], [9.4, 0.199, 20.431], [7.95, 3.606, 17.555], [7.429, 2.741, 19.284], [2.368, 4.342, 24.192], [2.421, 0.029, 20.476], [5.87, 2.875, 22.797], [0.689, 7.999, 19.116], [4.119, 5.634, 24.558], [0.616, 1.757, 23.09], [4.133, 8.443, 24.618], [7.648, 8.05, 19.088], [0.578, 9.47, 20.596], [5.872, 4.344, 24.186], [7.626, 8.443, 24.616], [5.877, 8.127, 22.795], [5.722, 0.27, 16.845], [0.676, 1.456, 20.975], [9.37, 5.603, 22.611], [2.208, 5.357, 20.574], [5.617, 9.713, 15.196], [9.38, 9.596, 24.187], [9.38, 8.125, 22.803], [7.864, 4.305, 20.46], [0.223, 4.669, 15.59], [9.515, 9.443, 18.601], [0.631, 8.44, 24.624], [0.183, 7.362, 14.075], [4.084, 7.893, 19.127], [0.738, 2.766, 19.337], [7.622, 1.759, 23.086], [5.879, 9.592, 24.187], [7.679, 6.787, 20.977], [4.115, 1.368, 20.856], [5.874, 0.35, 22.604], [7.618, 5.636, 24.564], [7.626, 7.01, 23.091], [4.123, 0.384, 24.56], [2.368, 2.871, 22.806], [9.375, 0.35, 22.6], [2.363, 5.599, 22.608], [7.847, 0.398, 16.78], [5.578, 3.874, 19.5], [4.128, 6.403, 20.877], [5.922, 1.418, 18.774], [0.621, 5.632, 24.568], [2.378, 9.593, 24.192], [7.502, 1.483, 20.956], [9.369, 2.878, 22.798], [4.172, 9.296, 20.675], [3.734, 2.511, 13.83], [0.627, 9.857, 16.521], [9.015, 9.233, 14.664], [4.382, 6.029, 15.946], [5.682, 9.424, 18.526], [8.247, 4.286, 14.815], [7.889, 8.153, 17.034], [9.356, 1.835, 19.197], [1.118, 3.294, 13.579], [1.617, 8.067, 15.317], [2.373, 6.63, 19.049], [8.996, 9.527, 16.568], [0.642, 6.805, 20.924], [2.649, 3.636, 19.785], [3.077, 4.42, 17.167], [6.861, 3.865, 16.068], [1.333, 5.26, 16.94], [1.81, 0.865, 16.75], [7.626, 9.532, 20.445], [4.037, 2.745, 18.508], [5.259, 4.43, 14.713], [2.547, 6.108, 15.379], [0.851, 2.348, 17.162], [9.942, 4.124, 13.856], [1.836, 1.154, 14.883]]}, "structure_after_r2SCAN": {"cell_angstrom": [10.5, 10.5, 30.0], "elements": "Si O Si O O O O O O Si O O Si O O O Si O O O Si O O O Si O O O O O Si O Si Si Si Si Si Si O O O O O Si Si O O O Si O O Si O Si Si O O Si O Si O O O O Si O O O O O Si O O O O Hf O O O O Hf O O Hf O Hf Hf O O O O O Hf O Hf O Hf O Hf Hf Hf O Hf O Hf O Hf O Hf O O Hf O O Hf O Hf O O O O O O Hf Hf Hf Hf O O O O Hf O O O O O O O O O Hf O O O O O O Nb O O O O O Lu O Nb O O O Nb Nb Nb O Lu O O O Nb O", "tags": "11010110011110111000000011111010111100011100100100101001100110111001000112222112122212121111211211121212221122211211221112111221122222221111221211111111111111111111111111", "positions_angstrom": [[7.703, 2.938, 12.055], [9.124, 2.612, 12.783], [9.562, 9.841, 6.664], [10.225, 8.91, 12.181], [8.583, 8.67, 6.055], [7.534, 4.579, 11.904], [0.282, 0.378, 10.458], [3.155, 3.699, 8.219], [9.185, 4.072, 5.959], [4.982, 4.965, 10.813], [4.242, 8.535, 10.134], [2.901, 0.378, 9.944], [8.02, 7.988, 9.775], [2.905, 9.26, 7.951], [5.662, 6.427, 11.063], [6.415, 2.469, 12.933], [2.921, 9.295, 9.571], [1.441, 1.63, 7.654], [7.373, 2.01, 6.138], [2.531, 6.176, 7.668], [7.741, 3.559, 6.59], [5.068, 5.57, 7.948], [2.299, 7.861, 5.728], [6.284, 1.317, 8.41], [2.297, 1.937, 13.546], [1.476, 2.689, 9.966], [9.401, 8.808, 9.717], [5.671, 3.769, 9.886], [5.198, 6.873, 14.536], [8.574, 0.166, 7.68], [9.651, 8.022, 13.416], [7.752, 3.458, 8.245], [5.431, 8.056, 11.146], [6.76, 2.681, 9.281], [5.075, 3.288, 13.365], [4.876, 8.468, 14.22], [7.122, 0.737, 7.153], [2.515, 6.272, 6.051], [0.587, 4.054, 7.674], [3.967, 0.557, 16.836], [5.128, 8.608, 12.621], [3.585, 5.41, 10.09], [2.121, 0.061, 5.75], [1.067, 1.28, 6.085], [8.526, 5.872, 11.823], [4.037, 5.784, 5.574], [10.129, 0.573, 5.751], [1.56, 8.631, 10.212], [3.575, 5.255, 8.503], [0.416, 9.106, 7.175], [6.094, 1.992, 16.338], [7.108, 8.424, 6.754], [9.952, 5.174, 12.314], [5.492, 5.781, 6.388], [1.964, 9.177, 6.625], [6.884, 8.651, 10.721], [3.357, 8.81, 14.592], [1.657, 3.068, 8.39], [7.347, 8.009, 8.314], [1.667, 1.202, 10.608], [8.44, 6.496, 10.332], [6.373, 9.893, 6.595], [4.589, 4.298, 12.214], [2.033, 1.194, 12.168], [0.122, 9.278, 10.657], [0.985, 2.749, 5.376], [1.237, 5.369, 5.503], [7.619, 2.242, 10.592], [6.233, 7.219, 6.122], [6.572, 4.59, 6.062], [0.334, 4.105, 6.073], [8.386, 7.104, 12.886], [4.342, 7.025, 17.074], [2.635, 7.552, 22.73], [0.872, 2.618, 24.546], [4.384, 6.438, 23.017], [6.13, 5.031, 22.532], [2.358, 0.742, 18.778], [0.606, 4.311, 18.521], [7.888, -0.189, 24.482], [5.992, -0.363, 20.351], [4.38, 2.622, 24.544], [0.879, -0.191, 24.488], [4.378, 1.187, 23.019], [1.001, 6.725, 17.092], [0.884, 6.435, 23.024], [9.734, 4.984, 20.412], [7.876, 2.621, 24.542], [0.72, 3.645, 20.858], [6.214, 6.452, 19.066], [9.58, 6.456, 19.012], [2.653, 8.653, 18.804], [9.626, 3.771, 24.119], [6.156, 4.973, 16.864], [6.307, 5.002, 20.439], [2.622, -0.226, 22.534], [9.654, -0.289, 20.352], [8.233, 3.224, 17.491], [7.696, 2.239, 19.173], [2.626, 3.77, 24.119], [2.667, -0.468, 20.398], [6.128, 2.302, 22.724], [0.932, 7.514, 19.09], [4.377, 5.062, 24.485], [0.874, 1.184, 23.017], [4.39, 7.87, 24.546], [7.902, 7.565, 19.005], [0.811, 8.957, 20.564], [6.129, 3.772, 24.113], [7.884, 7.871, 24.543], [6.135, 7.554, 22.722], [5.953, -0.114, 16.83], [0.941, 0.936, 20.896], [9.627, 5.031, 22.538], [2.464, 4.843, 20.484], [5.849, 9.384, 15.151], [9.637, 9.023, 24.115], [9.638, 7.552, 22.73], [8.127, 3.782, 20.361], [0.371, 4.375, 15.595], [9.787, 9.008, 18.542], [0.889, 7.867, 24.551], [0.31, 7.108, 14.016], [4.325, 7.406, 19.072], [1.016, 2.289, 19.287], [7.879, 1.187, 23.013], [6.137, 9.02, 24.114], [7.943, 6.249, 20.903], [4.346, 0.834, 20.842], [6.132, -0.222, 22.532], [7.875, 5.063, 24.491], [7.884, 6.438, 23.018], [4.381, -0.189, 24.487], [2.625, 2.299, 22.734], [9.633, -0.223, 22.527], [2.62, 5.026, 22.536], [8.053, 0.086, 16.819], [5.865, 3.444, 19.314], [4.38, 5.865, 20.802], [6.121, 0.968, 18.75], [0.878, 5.06, 24.496], [2.636, 9.02, 24.119], [7.77, 0.978, 20.861], [9.626, 2.305, 22.725], [4.434, 8.78, 20.616], [3.853, 2.302, 13.688], [0.837, 9.563, 16.461], [9.2, 9.016, 14.645], [4.555, 5.68, 15.836], [5.882, 8.996, 18.439], [8.414, 4.085, 14.771], [8.141, 7.797, 16.959], [9.632, 1.361, 19.107], [1.276, 3.206, 13.512], [1.774, 7.714, 15.306], [2.623, 6.134, 18.965], [9.213, 9.215, 16.552], [0.899, 6.271, 20.853], [2.935, 3.157, 19.62], [3.372, 4.102, 17.012], [7.081, 3.583, 16.083], [1.546, 4.857, 16.91], [2.056, 0.549, 16.646], [7.868, 9.032, 20.348], [4.329, 2.421, 18.231], [5.426, 4.121, 14.694], [2.709, 5.77, 15.3], [1.249, 2.133, 17.124], [10.075, 3.991, 13.772], [1.96, 0.993, 14.811]]}, "run_times": ["melt and quench of 2 cells with the learned potential PET-MAD, 64 runs (170 atoms): 2,197 to 5,024 s each on 4 vCPUs (AMD EPYC, Intel Xeon).", "r²SCAN relaxation, 128 runs (170 atoms): 110 to 1,292 s each on 16 vCPUs (AMD EPYC, Intel Xeon).", "HSE06 single point, 4 runs (170 atoms): 473 to 808 s each on 16 vCPUs (AMD EPYC, Intel Xeon)."]}